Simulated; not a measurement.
{"formula": "K4Ag2AsP", "space_group": "Amm2", "property": "relaxed structure and formation energy", "method": {"name": "r²SCAN+rVV10", "program": "dft"}, "notes": ["A learned potential took the relaxation's first steps, and DFT finished it. No distortion of lower symmetry was looked for, except any that an order of spins or orbitals brings, so the crystal may be unstable against one.", "The hull is built from a list of measured and predicted phases of these elements, in the same method. Most of those were relaxed by a learned potential and then loosely by DFT, which in a few left the potential's cell as it was.", "In our tests the cohesive energies of 22 transition metals missed by 0.4 eV per atom on average, and a compound carries its elements' errors in proportion.", "A label such as K1 counts that element's sites, in the structure's order.", "The formation energy is relative to bcc K, fcc Ag, grey As and black P (measured enthalpies usually start from red P or else from white P, which lies higher).", "Our list of phases has no other structure of this formula, so none was compared.", "The gap in r²SCAN+rVV10 is typically 20 to 30% too narrow, by our tests."], "values": {"formation_energy_eV_per_atom": -0.462, "energy_above_hull_meV_per_atom": 1, "cohesive_energy_eV_per_atom": 2.54, "band_gap_eV": 1.45, "gap_is_direct": false, "least_direct_gap_eV": 1.55, "density_g_per_cm3": 3.52, "volume_Å3_per_atom": 28.2, "magnetic_order": "none", "dimensions_of_bonding": 3, "is_polar": true, "nearest_neighbours_Å": {"Ag–P": 2.44, "Ag–As": 2.54, "K–K": 3.33, "K–P": 3.35}, "neighbours": {"K1": "7 K at 3.33 to 4.20 Å, 2 As at 3.36 and 3.42 Å, 2 P at 3.48 Å and 4 Ag (2 at 3.53 and 2 at 3.75 Å)", "K2": "2 P at 3.35 and 3.42 Å, 5 K (1 at 3.38, 2 at 3.68 and 2 at 3.75 Å), 2 As at 3.50 Å and 4 Ag (2 at 3.63 and 2 at 3.68 Å)", "Ag": "1 P at 2.44 Å, 1 As at 2.54 Å (P–Ag–As 179°), 2 Ag at 2.93 and 2.98 Å and 8 K at 3.53 to 3.75 Å", "As": "2 Ag at 2.54 Å (72° apart) and 8 K (2 at 3.36, 2 at 3.42 and 4 at 3.50 Å)", "P": "2 Ag at 2.44 Å (74° apart) and 8 K (2 at 3.35, 2 at 3.42 and 4 at 3.48 Å)"}, "lowest_mixture_of_other_formulas": [{"formula": "K2AgAs", "space_group": "Cmcm", "share_of_atoms": 0.5, "formation_energy_eV_per_atom": -0.486, "structure_is_from": "the Materials Project"}, {"formula": "K2AgP", "space_group": "Cmcm", "share_of_atoms": 0.5, "formation_energy_eV_per_atom": -0.438, "structure_is_from": "the Materials Project"}], "energy_above_that_mixture_meV_per_atom": 1}, "structure": {"cell": {"a": 5.912, "b": 9.813, "c": 7.777}, "sites": [["K", "4d", 0, 0.1697, 0], ["K", "4e", 0.5, 0.172, 0.2816], ["Ag", "4c", 0.2522, 0, 0.6486], ["As", "2a", 0, 0, 0.3848], ["P", "2b", 0.5, 0, 0.8996]], "relaxed_in": "r²SCAN+rVV10", "before_relaxation": {"source": "a calculated one from the Open Quantum Materials Database", "space_group": "Amm2", "cell": {"a": 6.086, "b": 9.993, "c": 7.843}, "sites": [["K", "4d", 0, 0.1711, 0], ["K", "4e", 0.5, 0.1732, 0.2838], ["Ag", "4c", 0.2523, 0, 0.6491], ["As", "2a", 0, 0, 0.3863], ["P", "2b", 0.5, 0, 0.8974]]}}, "notes_on_the_results": {"notes": ["The relaxed crystal is itself among the listed phases, one from OQMD.", "No moments survive from a start with parallel spins.", "The band gap is indirect, from the zone-boundary point k = (0, 1, 0) to Γ. The least direct gap lies at Γ. Here k is in the reciprocal axes of the conventional cell."], "on_the_method": {"known_error": "On compounds with a large volume per atom in our tests, it missed measured formation enthalpies by 0.06 eV per atom and volumes by 1.7% on average. Its competing phases and elements may have used any of our builds. Put on one zero, their energies agreed within 0.13 meV per atom in nine of ten, but about one magnetic run in fifty ended in another state."}}, "run_times": {"relaxation_and_ground_state": ["The learned potential PET-MAD, first guess at the structure, which DFT may not use (8 atoms): 12 s on 4 vCPUs (Intel Xeon).", "r²SCAN+rVV10 single point, 2 runs (8 atoms): 11 s (36 k-points, spin-polarised) and 18 s (180 k-points) on 4 vCPUs (AMD EPYC).", "r²SCAN+rVV10 relaxation (8 atoms, 36 k-points, 5 steps): 17 s on 4 vCPUs (AMD EPYC).", "r²SCAN+rVV10 single point with band energies, 2 runs (8 atoms, 36 k-points): 8 s (bands at 8 k-points) and 23 s (bands at 70 k-points) on 4 vCPUs (Intel Xeon).", "Together these used 5.9 vCPU-minutes."]}}